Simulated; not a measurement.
{"property": "formation energy and charge levels of a defect in a 2D semiconductor or insulator", "host": "monolayer WSi₂N₄ (MoSi₂N₄ type (α₁))", "formula": "WSi2N4", "defect": "a vacancy on a site of Si", "symbol": "v_Si", "series": ["Atoms on a site of Si, in monolayer WSi₂N₄, with what is put in changing", "Monolayers with a vacancy on the site of a cation, with the host changing"], "method": "Plane-wave PAW DFT in our DFT code, on a free-standing monolayer that repeats only in its plane, with no symmetry and no vibrations. r²SCAN+rVV10 made 76 rough relaxations in a cell of 112 sites at one k-point, from different sites, remade bonds, random moves and net spins, and from the lowest neutral shapes among 120 relaxations in the learned potential PET-MAD and in another. r²SCAN+rVV10 relaxed the lowest few at each charge in the main cell of 252 sites at Γ, and HSE06, which has no dispersion here, relaxed the lowest few of those, and each charge's shape at the next. r²SCAN+rVV10 also tried HSE06's lowest. rev-vdW-DF2 relaxed only r²SCAN+rVV10's lowest, or failing that HSE06's. Each of these three functionals has its own lattice, which is held. Forces were brought under 0.025 eV/Å. The charges from −2 to +2 were tried. The screened hybrid is a single point on HSE06's structure. It is r²SCAN with a share of exact exchange that follows the sheet's calculated screening, from 11% at short range to 100% at long range. Spin–orbit coupling is only in the values that name it, which are single points with any moment along the normal. Each listed charge's lowest state in the main cell was tested by our DFT code's search for lower electronic states. A charged cell is corrected to a lone defect by our own form of the dielectric-slab correction (after Komsa and others, Phys. Rev. X 4, 031044), with r²SCAN+rVV10's static polarisabilities and the far atoms' potentials.", "lab_check_and_known_error": "This kind missed its lab check for levels, sites and ionisation energies, and passed it for the type of doping. The levels were measured by tunnelling in Mo and W dichalcogenides on substrates, while these sheets are free, and are themselves uncertain by 0.1 to 0.35 eV. With spin–orbit shifts added, HSE06's one-electron levels missed 21 measured depths by 0.30 eV on average (14% of the gap, against a mark of 10%), mostly by being shallower, and ordered 87% of clearly different pairs rightly. Its charge transition levels missed 12 by 0.29 eV (15%), the screened hybrid's by 0.27 (14%), and both ordered only 55% rightly. HSE06 had the measured type of doping in 24 of 26 cases, and the site, shape or spin in 10 of 14, some of them measured on thicker crystals, and two hosts' ionisation energies missed by 3% on average. Before doubtful measurements were set aside those were 25 of 29, 10 of 15 and, for three hosts, 6%. No formation energy was checked against a measurement. In r²SCAN+rVV10, and mostly in Mo and W dichalcogenides, a cell about twice as large moved formation energies and levels by 0.02 eV on average (under 1% of the mean energy or gap), though a shallow carrier's can move by 0.2. In that functional VASP repeated 49 formation energies to 0.02 eV on average (0.7% of their mean size), and 99 levels to under 0.01 eV (0.3% of the gap). In 59 cases from across this kind, a search with three times the starts found an HSE06 state that was over 0.1 eV lower (4% of a typical gap) at 10 of 195 charges, by up to 0.85 eV, though at none in a Mo or W dichalcogenide.", "definitions": "A defect counts as named while its guests stay near their sites and no other atom leaves its own by most of a bond. Other defects of the same atoms, such as swaps, weren't searched in full. Charge transition levels are thermodynamic, between the lowest shapes and spins found at each charge, and include the weakly screened energy of charging a sheet in vacuum. Of the band gaps, only the screened hybrid's and G₀W₀'s have that energy too, so a level just beyond another method's edge (a negative depth) can be inside a free sheet's gap. The screened hybrid's depths can be a few tenths of an eV too large, as its gap is mostly wider than G₀W₀'s and lacks spin–orbit coupling. A substrate or a dielectric would narrow the gap, and make donors and acceptors shallower. A carrier spreads over the cell if its mean weight on the outer half of the atoms is over 60% of that on all. A charge that is only such a carrier isn't counted, and a method that doesn't hold a charge has no value for its levels. A defect that is positive at mid-gap acts as a donor, and one that is negative as an acceptor, while a neutral one may still be a deep trap. There two charges are given where a level lies within 0.1 eV, and a neutral defect's spread carrier counts as given up. The screening length is 2π times the in-plane polarisability. One-electron levels are Kohn–Sham eigenvalues above that method's valence band, aligned by the far atoms with no charge correction. They're among the ten bands on either side of the last filled one, less those that spread over the cell. Without spin or spin–orbit coupling each holds two electrons. HSE06's solid reservoirs have r²SCAN+rVV10's cells, which are scaled to its own minimum unless they hold layers, chains or molecules. In a limit that is rich in one of the host's elements, the monolayer sets the other's, and no further compound is considered. A method in which the monolayer is unstable against its elements has no such limits. Heights count from the bent sheet, and nearest atoms are in Å from the defect's middle, with z along the normal. Moments are Hirshfeld's. A small v is a vacancy.", "notes": ["v_Si(0) has a spin that may depend on the cell and its k-point, since carriers spread over the cell.", "v_Si(0) ended with other moments in r²SCAN+rVV10 with spin–orbit coupling than it started with.", "v_Si(-2) fits the model of its charge poorly, so its correction is less sure.", "At the charge +2, r²SCAN+rVV10 didn't hold a further hole at the defect.", "At the charge +1, r²SCAN+rVV10 didn't hold a further hole at the defect.", "The charge -3 wasn't tried, and may be stable too."], "host_values": {"lattice_constants_Å": {"HSE06": [2.889], "r²SCAN+rVV10": [2.892], "rev-vdW-DF2": [2.907]}, "bonds_in_HSE06_Å": {"Si–N": [1.73, 1.74], "W–N": [2.08]}, "band_gap_eV": {"HSE06": 2.64, "screened hybrid": 3.26, "r²SCAN+rVV10": 2.24, "rev-vdW-DF2": 2.08, "r²SCAN+rVV10 with spin–orbit coupling": 2.23, "G₀W₀ from r²SCAN, on HSE06's structure": 3.07}, "valence_band_from_the_vacuum_eV": {"HSE06": -5.48, "screened hybrid": -5.79, "r²SCAN+rVV10": -5.22, "rev-vdW-DF2": -5.35, "r²SCAN+rVV10 with spin–orbit coupling": -5.22}, "static_screening_length_in_r²SCAN+rVV10_Å": 46.8, "formation_energy_eV_per_formula_unit": {"HSE06": -7.08, "r²SCAN+rVV10": -7.95, "rev-vdW-DF2": -7.24}}, "formation_energy_when_neutral_eV": {"caution": "Some of these results are doubtful; see the notes after them.", "from diamond-structure Si": {"HSE06": 10.2, "r²SCAN+rVV10": 9.39, "rev-vdW-DF2": 8.66}, "notes_on_the_results": {"caution": ["A carrier spreads over the cell, so this value depends on the cell's size. In r²SCAN+rVV10 it moves by -0.02 eV from Γ to the zone's boundary."]}}, "charge_with_the_Fermi_level_at_mid_gap": {"HSE06": "-2", "screened hybrid": "-2", "r²SCAN+rVV10": "-2", "rev-vdW-DF2": "-2"}, "charges_stable_within_the_gap": {"HSE06": [0, -1, -2], "screened hybrid": [0, -1, -2]}, "charge_transition_levels": [{"transition": "(0/-1)", "caution": "Some of these results are doubtful; see the notes after them.", "from_the_vacuum_eV": {"HSE06": -5.3, "screened hybrid": -5.25, "r²SCAN+rVV10": -5.11, "rev-vdW-DF2": -5.23, "r²SCAN+rVV10 with spin–orbit coupling": -5.04}, "above_the_valence_band_eV": {"HSE06": 0.18, "screened hybrid": 0.54, "r²SCAN+rVV10": 0.11, "rev-vdW-DF2": 0.12, "r²SCAN+rVV10 with spin–orbit coupling": 0.18}, "below_the_conduction_band_eV": {"HSE06": 2.46, "screened hybrid": 2.72, "r²SCAN+rVV10": 2.13, "rev-vdW-DF2": 1.96, "r²SCAN+rVV10 with spin–orbit coupling": 2.05}, "notes_on_the_results": {"caution": ["A carrier spreads over the cell, so this is a shallow, band-like level whose depth is mostly set by the cell's size, above all in the screened hybrid. In r²SCAN+rVV10 it moves by +0.08 eV from Γ to the zone's boundary."]}}, {"transition": "(-1/-2)", "from_the_vacuum_eV": {"HSE06": -4.45, "screened hybrid": -4.4, "r²SCAN+rVV10": -4.37, "rev-vdW-DF2": -4.47, "r²SCAN+rVV10 with spin–orbit coupling": -4.35}, "above_the_valence_band_eV": {"HSE06": 1.03, "screened hybrid": 1.4, "r²SCAN+rVV10": 0.85, "rev-vdW-DF2": 0.88, "r²SCAN+rVV10 with spin–orbit coupling": 0.86}, "below_the_conduction_band_eV": {"HSE06": 1.6, "screened hybrid": 1.86, "r²SCAN+rVV10": 1.4, "rev-vdW-DF2": 1.2, "r²SCAN+rVV10 with spin–orbit coupling": 1.37}}], "agreement_of_the_methods": "HSE06, r²SCAN+rVV10 and rev-vdW-DF2 agree on the sign of the formation energy from the elements, and span 1.54 eV, or 15% of the largest. HSE06, screened hybrid, r²SCAN+rVV10 and rev-vdW-DF2 agree on its charge at mid-gap. From the vacuum, the 4 functionals' (0/-1) levels span 0.19 eV, or 7% of HSE06's gap. From the vacuum, the 4 functionals' (-1/-2) levels span 0.10 eV, or 4% of HSE06's gap.", "states": [{"charge": 0, "method": "HSE06", "net_spin_μB": 2, "structure": "A site of Si is empty, and around it N–N is 3.06 (×2), 3.15, 3.18 and 3.20 (×2) Å, against 2.78 and 2.89 Å in the perfect sheet.", "largest_moments_μB": ["N 0.71", "N 0.23", "Si 0.06", "Si 0.06"], "holes_spread_over_the_cell": 1, "one_electron_levels_in_the_gap_eV": {"HSE06": ["0.41: up, empty, 51% on W, 42% on N, 6% on Si", "0.67: down, empty, 72% on N, 18% on W, 10% on Si", "0.83: down, empty, 65% on N, 26% on W, 8% on Si"], "r²SCAN+rVV10 with spin–orbit coupling": ["0.31 (×2): empty"]}, "nearest_atoms": ["N 0.00 -0.01 1.13", "N 1.58 -0.89 3.60", "N -1.58 -0.89 3.60", "N 0.00 1.90 3.68", "Si 1.44 -2.42 3.06", "Si -1.44 -2.42 3.06", "Si 2.84 -0.04 3.05", "Si -2.84 -0.04 3.05", "Si -1.46 2.49 3.01", "Si 1.46 2.49 3.01"], "next_states_found": [{"higher_by_eV": {"HSE06": 0.36}, "net_spin_μB": 4, "structure": "A site of Si is empty, and around it N–N is 3.08 (×3) and 3.18 (×3) Å, against 2.78 and 2.89 Å in the perfect sheet."}]}, {"charge": -1, "method": "HSE06", "net_spin_μB": 1, "structure": "A site of Si is empty, and around it N–N is 3.08 (×2), 3.17, 3.19 and 3.22 (×2) Å, against 2.78 and 2.89 Å in the perfect sheet.", "largest_moments_μB": ["N 0.71", "Si 0.05", "Si 0.05"], "one_electron_levels_in_the_gap_eV": {"HSE06": ["0.54: up, empty, 48% on W, 47% on N, 6% on Si", "0.53: down, empty, 54% on N, 39% on W, 7% on Si", "0.71: down, empty, 78% on N, 12% on Si, 10% on W"], "r²SCAN+rVV10 with spin–orbit coupling": ["0.32: empty", "0.36: empty"]}, "charge_correction_eV": 1.24, "nearest_atoms": ["N 0.00 0.00 1.13", "N 0.02 1.82 3.62", "N -1.56 -0.93 3.62", "N 1.65 -0.95 3.69", "Si -1.37 2.45 3.06", "Si -2.81 -0.04 3.06", "Si 1.38 2.48 3.05", "Si -1.46 -2.44 3.05", "Si 1.42 -2.50 3.01", "Si 2.88 0.02 3.01"], "next_states_found": [{"higher_by_eV": {"HSE06": 0.41}, "net_spin_μB": 3, "structure": "A site of Si is empty, and around it N–N is 3.07 (×2), 3.17 (×2) and 3.22 (×2) Å, against 2.78 and 2.89 Å in the perfect sheet."}]}, {"charge": -2, "method": "HSE06", "net_spin_μB": 0, "structure": "A site of Si is empty, and around it N–N is 3.12 (×3) and 3.21 (×3) Å, against 2.78 and 2.89 Å in the perfect sheet.", "one_electron_levels_in_the_gap_eV": {"HSE06": ["0.68: empty, 49% on N, 45% on W, 5% on Si"], "r²SCAN+rVV10 with spin–orbit coupling": ["0.42 (×2): empty"]}, "charge_correction_eV": 4.75, "nearest_atoms": ["N 0.00 0.00 1.13", "N 1.60 -0.93 3.65", "N 0.00 1.85 3.65", "N -1.60 -0.93 3.65", "Si 1.44 -2.43 3.07", "Si 1.38 2.46 3.07", "Si -1.44 -2.43 3.07", "Si -1.38 2.46 3.07", "Si 2.82 -0.03 3.07", "Si -2.82 -0.03 3.07"], "next_states_found": [{"higher_by_eV": {"HSE06": 0.28}, "net_spin_μB": 2, "structure": "A site of Si is empty, and around it N–N is 3.09 (×2), 3.19 (×2) and 3.23 (×2) Å, against 2.78 and 2.89 Å in the perfect sheet."}]}], "lowest_neutral_shapes_of_the_search": [{"method": "r²SCAN+rVV10, roughly, in the small cell", "above_the_lowest_eV": 0.0, "net_spin_μB": 2, "structure": "A site of Si is empty, and around it N–N is 3.03, 3.05, 3.12 (×2) and 3.14 (×2) Å, against 2.78 and 2.89 Å in the perfect sheet."}, {"method": "r²SCAN+rVV10, roughly, in the small cell", "above_the_lowest_eV": 1.26, "net_spin_μB": 0, "structure": "A site of Si is empty, and around it N–N is 1.40, 2.96 (×2), 3.05 (×2) and 3.15 Å, against 2.78 and 2.89 Å in the perfect sheet. Of the host's atoms, these have drawn together: N–N from 2.78 to 1.40 Å. Of the host's atoms, these have drawn apart: N–W from 2.09 to 2.78 Å."}, {"method": "r²SCAN+rVV10, roughly, in the small cell", "above_the_lowest_eV": 2.32, "net_spin_μB": 0, "structure": "One N lies 0.64 Å inwards and 0.55 Å sideways from a site of Si, with 2 N at 1.56 Å and 1 W at 2.53 Å. From it, that site's other neighbours are 1 N at 2.78 Å. A site of N is empty, and around it N–W is 2.08 (×2) and 2.11 Å, against 2.09 Å in the perfect sheet. Around a taken site of Si, N–N has closed from 2.89 to 2.48 Å. Those two sites are 1.73 Å apart, one above the other."}], "run_times": ["r²SCAN+rVV10 single point in our DFT code (112 atoms): 21 s on 4 vCPUs (AMD EPYC).", "r²SCAN+rVV10 rough relaxations of the search, up to eight in turn, in our DFT code, 19 runs (111 atoms): 58 to 1,622 s each on 4 vCPUs (AMD EPYC, Intel Xeon).", "relaxations with a learned potential, and not DFT (111 atoms): 10 s on one shared H100.", "relaxations with the learned potential PET-MAD, and not DFT (111 atoms): 309 s on 16 vCPUs (AMD EPYC).", "r²SCAN+rVV10 single point in our DFT code, 5 runs (251 to 252 atoms): 49 to 365 s each on 16 vCPUs (AMD EPYC, Intel Xeon).", "r²SCAN+rVV10 relaxation in our DFT code, 11 runs (251 atoms): 126 to 1,070 s each on 16 vCPUs (AMD EPYC, Intel Xeon).", "HSE06 single point in our DFT code (252 atoms): 15 s on one H200.", "HSE06 relaxation in our DFT code, 4 runs (251 atoms): 21 to 27 s each on one H200.", "HSE06 relaxation in our DFT code, 3 runs (251 atoms): 314 to 1,682 s each on 16 vCPUs (AMD EPYC).", "HSE06 search for a lower electronic state in our DFT code, 2 runs (251 atoms): 5,999 to 6,435 s each on 16 vCPUs (AMD EPYC 9755).", "r²SCAN+rVV10 search for a lower electronic state in our DFT code, 3 runs (251 atoms): 582 to 1,198 s each on 16 vCPUs (Intel Xeon, Intel Xeon 6975P-C).", "screened hybrid single point in our DFT code (252 atoms): 31 s on one H200.", "screened hybrid single point with a search for a lower electronic state in our DFT code, in which at least one calculation stopped for want of memory, 2 runs (251 atoms): 3,021 to 3,169 s each on 16 vCPUs (AMD EPYC 9755, Intel Xeon).", "screened hybrid single point with a search for a lower electronic state in our DFT code, 2 runs (251 atoms): 3,883 to 4,235 s each on 60 vCPUs (Intel Xeon).", "rev-vdW-DF2 single point in our DFT code (252 atoms): 57 s on 16 vCPUs (AMD EPYC).", "rev-vdW-DF2 relaxation with a search for a lower electronic state in our DFT code, 3 runs (251 atoms): 138 to 758 s each on 16 vCPUs (AMD EPYC, Intel Xeon).", "r²SCAN+rVV10 spin–orbit single point in our DFT code (252 atoms): 18 s on one H200.", "r²SCAN+rVV10 spin–orbit single point with a search for a lower electronic state in our DFT code, 3 runs (251 atoms): 714 to 2,351 s each on 32 vCPUs (AMD EPYC 9755).", "HSE06 search for a lower electronic state in our DFT code, in which at least one calculation stopped for want of memory (251 atoms): 3,957 s on 16 vCPUs (AMD EPYC 9755).", "HSE06 search for a lower electronic state in our DFT code (251 atoms): 3,102 s on 60 vCPUs (Intel Xeon).", "screened hybrid single point with a search for a lower electronic state in our DFT code (251 atoms): 4,534 s on 32 vCPUs (Intel Xeon)."]}